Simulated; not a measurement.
{"formula": "ZnTi5N6", "space_group": "C2/m", "property": "Bader charges", "method": {"name": "r²SCAN, with Bader's analysis of the density", "program": "our DFT code", "known_error": "In our tests on over 100 crystals, our DFT code's and VASP's mean charges of an element differed by 0.01 e in the median, and by about 0.3 e at most, in perchlorates, where our DFT code's match a calculation with all the electrons."}, "notes": ["A Bader charge is not an oxidation state: in a salt it's usually smaller, and in an alloy it also counts how the atoms share the space.", "Our own script averages the atoms' charges, and gives any maximum of the density on a bond between two like atoms of a non-metal or metalloid to those atoms.", "Electrons between the atoms, as in an electride, count as an atom's unless the density has a maximum there."], "structure": {"cell": {"a": 5.201, "b": 8.994, "c": 5.201, "beta": 109.66}, "sites": [["Zn", "2a", 0, 0, 0], ["Ti", "2d", 0, 0.5, 0.5], ["Ti", "4g", 0, 0.3344, 0], ["Ti", "4h", 0, 0.162, 0.5], ["N", "4i", 0.2531, 0, 0.7505], ["N", "8j", 0.2461, 0.3311, 0.744]], "relaxed_in": "r²SCAN", "starting_structure": "a calculated one from the Alexandria database"}, "values": {"mean_charges_e": {"Zn": 1.22, "Ti": 1.89, "N": -1.78}, "mean_basin_volumes_Å3": {"Zn": 8.0, "Ti": 7.7, "N": 11.4}}, "ground_state": {"method": "r²SCAN", "program": "our DFT code", "energy_above_hull_meV_per_atom": 56, "magnetic_order": "none"}, "run_times": {"this_property": ["Our DFT code, r²SCAN single point with Bader charges (12 atoms, 768 k-points): 17 s on 16 vCPUs (AMD EPYC)."]}}